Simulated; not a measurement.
{"formula": "BaSr5Au6", "space_group": "Cmmm", "property": "Bader charges", "method": {"name": "r²SCAN, with Bader's analysis of the density", "program": "our DFT code", "known_error": "In our tests on over 100 crystals, our DFT code's and VASP's mean charges of an element differed by 0.01 e in the median, and by about 0.3 e at most, in perchlorates, where our DFT code's match a calculation with all the electrons."}, "notes": ["A Bader charge is not an oxidation state: in a salt it's usually smaller, and in an alloy it also counts how the atoms share the space.", "Our own script averages the atoms' charges, and gives any maximum of the density on a bond between two like atoms of a non-metal or metalloid to those atoms.", "Electrons between the atoms, as in an electride, count as an atom's unless the density has a maximum there.", "The values leave out spin–orbit coupling."], "values": {"mean_charges_e": {"Ba": 1.19, "Sr": 1.36, "Au": -1.33}, "mean_basin_volumes_Å3": {"Ba": 26.3, "Sr": 19.6, "Au": 35.8}}, "structure": {"cell": {"a": 5.431, "b": 16.291, "c": 7.665}, "sites": [["Ba", "2a", 0, 0, 0], ["Sr", "2d", 0, 0, 0.5], ["Sr", "4i", 0, 0.3327, 0], ["Sr", "4j", 0, 0.3327, 0.5], ["Au", "4l", 0, 0.5, 0.2605], ["Au", "8n", 0, 0.1699, 0.2536]], "relaxed_in": "r²SCAN", "starting_structure": "a calculated one from the Alexandria database"}, "ground_state": {"method": "r²SCAN", "program": "our DFT code", "energy_above_hull_meV_per_atom": 58, "magnetic_order": "none"}, "run_times": {"this_property": ["Our DFT code, r²SCAN single point with Bader charges (12 atoms, 270 k-points): 15 s on 16 vCPUs (AMD EPYC)."]}}